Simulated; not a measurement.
{"formula": "MnScWO6", "space_group": "P4_2nm", "property": "a calculation that gave no result", "of": {"calculation": "magnetocrystalline anisotropy", "settings": {"functional": "r2SCAN", "self-consistent": false}}, "method": {"name": "magnetocrystalline anisotropy, for the crystal as relaxed in r²SCAN+U (U = 1.7 eV on Mn and 3 eV on W)", "program": "dft"}, "notes": ["The remaining notes are on the crystal's structure and ground state.", "In our tests on oxides, the gap in r²SCAN with a U missed measured ones by 0.5 eV on average, and was about as often too wide as too narrow.", "r²SCAN+U can choose the wrong magnetic order, or give one to a crystal that really has none."], "structure": {"cell": {"a": 4.743, "c": 9.043}, "sites": [["Mn", "2a", 0, 0, 0], ["Sc", "2a", 0, 0, 0.3311], ["W", "2a", 0, 0, 0.6645], ["O", "4c", 0.1841, 0.1841, 0.834], ["O", "4c", 0.1902, 0.1902, 0.5172], ["O", "4c", 0.2065, 0.2065, 0.1619]], "relaxed_in": "r²SCAN+U (U = 1.7 eV on Mn and 3 eV on W)", "starting_structure": "a calculated one from the Alexandria database"}, "ground_state": {"method": "r²SCAN+U", "program": "dft", "energy_above_hull_meV_per_atom": 34, "magnetic_order": "antiferromagnetic"}, "notes_on_the_results": {"notes": ["The anisotropy is not settled, since the spins' response to spin–orbit coupling comes out unstable. An unstable response may be the method's fault, or the calculated collinear order may be no minimum."]}, "run_times": {"this_calculation": ["r²SCAN single point with force-theorem magnetic anisotropy, stopped by an error, 3 runs (36 atoms, 45 k-points, spin-polarised): 2.4 to 3.4 min each on 16 vCPUs (AMD EPYC), summing to 8.7 min."]}}